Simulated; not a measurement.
{"formula": "La2Rh3IrSn4", "space_group": "P-4m2", "property": "plasma frequency and Fermi velocity", "method": {"name": "r²SCAN", "program": "The DFT code and BoltzTraP2 26.3.1", "known_error": "In our tests on 28 metals, its plasma frequencies missed the measured ones by 13% in the median and were mostly too high, most of all in the magnets Fe and FeSn, at 1.7 and 2.6 times the measured."}, "notes": ["BoltzTraP2 interpolated the bands from 234 irreducible k-points. The sums over the Fermi surface are at 300 K, without spin–orbit coupling. The plasma frequency is Drude's, unscreened. All electrons are taken to have one mean free path λ, which isn't calculated. Correlations that make electrons heavier are left out."], "values": {"plasma_frequency_eV": 3.92, "rms_fermi_velocity_1e5_m_per_s": 4.52, "resistivity_times_mean_free_path_1e-16_ohm_m2": 15.3, "lowest_plasma_frequency_eV": 2.49, "highest_plasma_frequency_eV": 4.47, "resistivity_times_mean_free_path_along_best_axis_1e-16_ohm_m2": 11.9, "resistivity_times_mean_free_path_along_worst_axis_1e-16_ohm_m2": 34.6}, "structure": {"cell": {"a": 4.505, "c": 10.752}, "sites": [["La", "2g", 0, 0.5, 0.2475], ["Rh", "1a", 0, 0, 0], ["Rh", "2g", 0, 0.5, 0.6306], ["Ir", "1b", 0.5, 0.5, 0], ["Sn", "1c", 0.5, 0.5, 0.5], ["Sn", "1d", 0, 0, 0.5], ["Sn", "2g", 0, 0.5, 0.8711]], "relaxed_in": "r²SCAN", "starting_structure": "a calculated one from the Alexandria database"}, "ground_state": {"method": "r²SCAN", "program": "dft", "energy_above_hull_meV_per_atom": 11, "magnetic_order": "none"}, "notes_on_the_results": {"notes": ["The plasma frequency is 4.47 eV in the ab plane and 2.49 along c, with a root mean square of 3.92. On their own k-mesh, these sums have 0.63 states per eV and atom at the Fermi level.", "The resistivity times λ is 11.9 × 10⁻¹⁶ Ω m² in the ab plane and 34.6 along c, with a harmonic mean of 15.3."]}, "run_times": {"this_property": ["r²SCAN single point with band energies (10 atoms, 196 k-points, bands at 42 k-points): 22 s on 4 vCPUs (AMD EPYC).", "r²SCAN single point with band energies, 4 runs (10 atoms, 196 k-points): from 9 s (bands at 105 k-points) to 38 s (bands at 320 k-points) on 16 vCPUs (AMD EPYC), summing to 99 s.", "BoltzTraP2, band interpolation and Boltzmann transport, 3 runs (10 atoms, 8 bands): from 2 s (105 irreducible k-points) to 3 s (234 irreducible k-points) on 4 vCPUs (AMD EPYC), summing to 8 s.", "Together these used 28 vCPU-minutes."]}}